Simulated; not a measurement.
{"molecule": "NbF5(NMe3)", "what": "How pentafluoro(trimethylamine)niobium ionises, takes up an electron and breaks into ions, in the gas", "formula": "C3H9F5NNb", "ligands": {"NMe3": "trimethylamine"}, "about": "Each species is calculated as one molecule in vacuum, in its lowest form found. Molecules are chosen to fill series, and some have never been made.", "series": ["The ions of NbF5L (L neutral), in the gas", "Ions by the loss of F from NbF5L (L neutral), in the gas", "Ions by the loss of L from NbF5L (L neutral), in the gas"], "method": {"program": "PySCF 2.15.1, with density fitting. Our own code converges most of its orbitals, by direct minimisation, moves the atoms, and does some of its sums in a faster order.", "structures": "Relaxed in ωB97X-D3(BJ) and def2-TZVP (def2-SVP on C and H past 12 atoms), with core potentials beyond Kr, and with diffuse s and p functions for an anion. Differences of its forces gave the harmonic vibrations. Hirshfeld's charges and spins rest on spherical, spin-restricted Hartree–Fock atoms in their ground configurations, with fractional fillings.", "search": "A neutral's shapes, conformers and spins were searched with the learned potential OrbMol-v2, and then with DFT. Each ion was relaxed in its likely spins, first in def2-SVP, from the neutral's structure, from forms that the potential proposed and, with up to 8 atoms, from stretched and bent ones. It's the lowest form that any start reached, even if its bonds changed. Other isomers weren't searched for, and may lie lower.", "energies": "Differences of single points on those structures, with all electrons and scalar relativity (X2C), in x2c-TZVPPall with diffuse s, p and d functions (on H, x2c-TZVPall with a diffuse s). Each electronic state is the lowest found in ωB97X-D3(BJ), and the other methods start from it. Open shells are unrestricted, and so is a singlet where that was found to lower it. The main method is ωB97M-V, whose VV10 term is added after convergence, and B2GP-PLYP is a double hybrid. Each species has the spin that is lowest in ωB97M-V, unless all three other functionals put another lower. PBE0, and r²SCAN more so, tend to spread a hole or an extra electron too widely, which makes such ions too stable. An anion counts only if it holds its electron, in ωB97M-V and at its own structure, since the energy of one that doesn't depends on the basis.", "shared_terms": "Every method's value includes the same spin–orbit shift, from two-component X2C with Boettger's screening, in a split-valence basis, with 30% exact and 70% non-collinear Slater exchange, whose spin part is scaled where a transition metal's spin would otherwise change. In tests that scaling itself lowered a state by up to 0.14 eV (2% of an ionisation energy), and which states had it isn't recorded. The shift can also miss much of a degenerate level's lowering, which matters most in small radicals of heavy metals. Adiabatic values and thresholds are for 0 K, with the same unscaled zero-point energies. Vertical ones have none. An affinity is positive where the anion lies below the neutral.", "neutrals_whose_search_was_refined_in_PBE0-D3(BJ)_in_dft": ["NbF5(NMe3)", "NbF5", "NMe3"]}, "checks_against_measurements": ["On 24 measured vertical ionisation energies of transition metals' compounds (d⁰ and d¹⁰ halides and oxides, metallocenes and two carbonyls), ωB97M-V is off by a mean of 0.22 eV (2.3%), which passes the limit of 5% that was set beforehand, as do its trends. It had no case like this one, so this counts as unchecked.", "On 23 measured adiabatic ionisation energies of transition metals' compounds (small oxides, carbonyls, Cp compounds and three monofluorides), ωB97M-V is off by a mean of 0.22 eV (2.9%), which passes the limit of 5% that was set beforehand, as do its trends. It had no case like this one, so this counts as unchecked.", "On 36 measured adiabatic electron affinities of transition metals' compounds (mostly oxides and carbonyls, with only two halides), ωB97M-V is off by a mean of 0.20 eV (9.8%), which passes the limit of 12% that was set beforehand, as do its trends. It had no case like this one, so this counts as unchecked.", "On 14 measured vertical detachment energies (two thirds of them of metal halides' closed-shell anions), ωB97M-V is off by a mean of 0.13 eV (2.7%), but that is too few to judge. It gave no value for 1 more. Its mean signed error is -2.0%, and its largest is 0.22 eV. Its differences between related molecules are 17% off, and 5 of the 5 that are clearly not zero have the right sign. The other methods' mean errors are PBE0-D3(BJ) 11.1% on 14, r²SCAN-D4 15.0% on 14, B2GP-PLYP-D3(BJ) 5.4% on 14, CCSD(T) 1.2% on 14.", "On 16 measured thresholds of dissociative ionisation (of halomethanes, three hydrides and three carbonyls), ωB97M-V is off by a mean of 0.25 eV (2.1%), which passes the limit of 3% that was set beforehand, as do its trends. It had no case like this one, so this counts as unchecked.", "Vertical affinities and the other thresholds have no check of their own."], "check_of_the_search": "120 of these molecules, of up to 25 atoms, were drawn at random and calculated again from other starts, with twice the search. Of 63 main-group ones, 59 kept their ionisation energies and adiabatic affinity within 0.05 eV (about 0.5% of an ionisation energy), and in 1 a value changed by over 0.2 eV or only one search found the ion. Of 57 with a transition metal, 54 kept their ionisation energies and adiabatic affinity within 0.05 eV (about 0.5% of an ionisation energy), and in none a value changed by over 0.2 eV or only one search found the ion.", "check_in_a_second_code": "Psi4 1.11 repeated ωB97M-V's single points for 56 small molecules drawn at random, from its own first guess and with no search for the electronic state. Of 99 adiabatic ionisation energies and affinities, 88 agree within 0.02 eV (about 0.2% of an ionisation energy, or 1% of an affinity), and 9 differ by over 0.1 eV. In 8 of those Psi4's total energies are the higher, as they would be if it stopped in a higher state. The median difference is 0.3 meV. ", "ionisation": {"vertical_ionisation_energy": {"eV": {"ωB97M-V": 11.15, "PBE0-D3(BJ)": 10.93, "r²SCAN-D4": 10.68, "B2GP-PLYP-D3(BJ)": 11.15}, "agreement": "They agree on its sign, and span 0.47 eV (4% of ωB97M-V's).", "of_which_eV": {"spin–orbit": 0.0}}, "adiabatic_ionisation_energy": {"the_ion_is": "loosely held pieces", "eV": {"ωB97M-V": 8.75, "PBE0-D3(BJ)": 8.47, "r²SCAN-D4": 8.42, "B2GP-PLYP-D3(BJ)": 8.79}, "agreement": "They agree on its sign, and span 0.37 eV (4% of ωB97M-V's).", "of_which_eV": {"zero-point": -0.13, "spin–orbit": 0.0}}, "the_ion's_relaxation_from_the_neutral's_structure_in_ωB97M-V_eV": -2.27, "the_orbital_that_is_emptied_in_ωB97M-V": {"percent_on": {"N 2p": 54, "H 1s": 20, "C 2p": 11, "F 2p": 5, "Nb 4d": 4}, "rms_radius_Å": 1.8, "without_that_electron_it_is_a": "doublet"}, "notes": ["NbF5(NMe3)⁺ has 1 stretched or broken Nb–N bond (4.69 Å). Without the long bond, its pieces are NbF5 (Hirshfeld charge +0.07) and C3H9N (Hirshfeld charge +0.93).", "A spectrum is unlikely to show the adiabatic value, since that form is so unlike the neutral, and a barrier may lie between them."]}, "attachment": {"vertical_electron_affinity": {"eV": {"ωB97M-V": 0.7, "PBE0-D3(BJ)": 0.62, "r²SCAN-D4": 0.54, "B2GP-PLYP-D3(BJ)": 0.56}, "agreement": "They agree on its sign, and span 0.16 eV (23% of ωB97M-V's).", "of_which_eV": {"spin–orbit": 0.04}}, "adiabatic_electron_affinity": {"eV": {"ωB97M-V": 1.48, "PBE0-D3(BJ)": 1.31, "r²SCAN-D4": 1.07, "B2GP-PLYP-D3(BJ)": 1.33}, "agreement": "They agree on its sign, and span 0.41 eV (28% of ωB97M-V's).", "of_which_eV": {"zero-point": 0.08, "spin–orbit": 0.01}}, "anion's_vertical_detachment_energy": {"eV": {"ωB97M-V": 2.12, "PBE0-D3(BJ)": 1.95, "r²SCAN-D4": 1.58, "B2GP-PLYP-D3(BJ)": 1.92}, "agreement": "They agree on its sign, and span 0.54 eV (25% of ωB97M-V's).", "of_which_eV": {"spin–orbit": 0.01}}, "the_ion's_relaxation_from_the_neutral's_structure_in_ωB97M-V_eV": -0.73, "the_extra_electron's_orbital_in_the_relaxed_anion_in_ωB97M-V": {"percent_on": {"Nb 4d": 72, "F 2p": 19, "beyond the free atoms' filled and partly filled shells": 9}, "rms_radius_Å": 1.3, "without_that_electron_it_is_a": "singlet"}}, "breaking": {"a_threshold_is": "The least energy that an electron has to bring, for two parts at rest in their lowest forms. An ion can appear later than that, since no barrier or rate of breaking is calculated, and attachment happens only at the molecule's resonances, which aren't calculated either. A negative threshold means that the step gives out energy. To break a bond into neutrals or an ion pair, an electron usually has to excite the molecule first, which can take several eV more than the energy given. Only the breaks that are listed were calculated, and another, such as one within a ligand or the loss of H2 or HX, may need less.", "breaks": [{"parts": [{"species": "NbF4(NMe3)", "name": "tetrafluoro(trimethylamine)niobium", "spins": {"NbF4(NMe3)": "doublet", "NbF4(NMe3)⁺": "singlet", "NbF4(NMe3)⁻": "triplet"}, "in_ωB97M-V_eV": {"adiabatic ionisation energy": 6.94, "adiabatic electron affinity": 0.65}}, {"species": "F", "name": "fluorine atom", "spins": {"F": "doublet", "F⁺": "triplet", "F⁻": "singlet"}, "in_ωB97M-V_eV": {"adiabatic ionisation energy": 17.43, "adiabatic electron affinity": 3.34}}], "thresholds": [{"bond dissociation energy at 0 K": "NbF5(NMe3) → NbF4(NMe3) + F", "eV": {"ωB97M-V": 5.29, "PBE0-D3(BJ)": 5.21, "r²SCAN-D4": 5.63, "B2GP-PLYP-D3(BJ)": 5.39}, "agreement": "They agree on its sign, and span 0.42 eV (8% of ωB97M-V's).", "of_which_eV": {"zero-point": -0.12, "spin–orbit": -0.01}}, {"dissociative ionisation": "e⁻ + NbF5(NMe3) → NbF4(NMe3)⁺ + F + 2 e⁻", "eV": {"ωB97M-V": 12.23, "PBE0-D3(BJ)": 12.03, "r²SCAN-D4": 12.21, "B2GP-PLYP-D3(BJ)": 12.18}, "agreement": "They agree on its sign, and span 0.20 eV (2% of ωB97M-V's).", "of_which_eV": {"zero-point": -0.06, "spin–orbit": 0.0}, "dissociation_energy_of_NbF5(NMe3)⁺_into_these_in_ωB97M-V_eV": 3.48}, {"dissociative ionisation": "e⁻ + NbF5(NMe3) → NbF4(NMe3) + F⁺ + 2 e⁻", "eV": {"ωB97M-V": 22.72, "PBE0-D3(BJ)": 22.64, "r²SCAN-D4": 23.15, "B2GP-PLYP-D3(BJ)": 22.76}, "agreement": "They agree on its sign, and span 0.51 eV (2% of ωB97M-V's).", "of_which_eV": {"zero-point": -0.12, "spin–orbit": 0.0}, "dissociation_energy_of_NbF5(NMe3)⁺_into_these_in_ωB97M-V_eV": 13.98}, {"dissociative attachment": "e⁻ + NbF5(NMe3) → NbF4(NMe3)⁻ + F", "eV": {"ωB97M-V": 4.64, "PBE0-D3(BJ)": 4.64, "r²SCAN-D4": 5.17, "B2GP-PLYP-D3(BJ)": 4.81}, "agreement": "They agree on its sign, and span 0.53 eV (11% of ωB97M-V's).", "of_which_eV": {"zero-point": -0.18, "spin–orbit": 0.0}, "dissociation_energy_of_NbF5(NMe3)⁻_into_these_in_ωB97M-V_eV": 6.12}, {"dissociative attachment": "e⁻ + NbF5(NMe3) → NbF4(NMe3) + F⁻", "eV": {"ωB97M-V": 1.96, "PBE0-D3(BJ)": 1.99, "r²SCAN-D4": 2.34, "B2GP-PLYP-D3(BJ)": 2.04}, "agreement": "They agree on its sign, and span 0.38 eV (19% of ωB97M-V's).", "of_which_eV": {"zero-point": -0.12, "spin–orbit": 0.0}, "dissociation_energy_of_NbF5(NMe3)⁻_into_these_in_ωB97M-V_eV": 3.43}, {"ion pair": "e⁻ + NbF5(NMe3) → NbF4(NMe3)⁺ + F⁻ + e⁻", "eV": {"ωB97M-V": 8.9, "PBE0-D3(BJ)": 8.81, "r²SCAN-D4": 8.92, "B2GP-PLYP-D3(BJ)": 8.83}, "agreement": "They agree on its sign, and span 0.11 eV (1% of ωB97M-V's).", "of_which_eV": {"zero-point": -0.06, "spin–orbit": 0.0}}]}, {"parts": [{"species": "NbF5", "name": "niobium pentafluoride", "spins": {"NbF5": "singlet", "NbF5⁺": "doublet", "NbF5⁻": "doublet"}, "in_ωB97M-V_eV": {"adiabatic ionisation energy": 13.22, "adiabatic electron affinity": 1.96}}, {"species": "NMe3", "name": "trimethylamine", "spins": {"NMe3": "singlet", "NMe3⁺": "doublet"}, "in_ωB97M-V_eV": {"adiabatic ionisation energy": 7.72}, "notes": ["No form of NMe3⁻ was found that holds its electron and lies less than 1 eV above NMe3, in ωB97X-D3(BJ) and without zero-point energy."]}], "thresholds": [{"bond dissociation energy at 0 K": "NbF5(NMe3) → NbF5 + NMe3", "eV": {"ωB97M-V": 1.32, "PBE0-D3(BJ)": 1.2, "r²SCAN-D4": 1.24, "B2GP-PLYP-D3(BJ)": 1.4}, "agreement": "They agree on its sign, and span 0.20 eV (15% of ωB97M-V's).", "of_which_eV": {"zero-point": -0.12, "spin–orbit": 0.0}}, {"dissociative ionisation": "e⁻ + NbF5(NMe3) → NbF5⁺ + NMe3 + 2 e⁻", "eV": {"ωB97M-V": 14.55, "PBE0-D3(BJ)": 14.33, "r²SCAN-D4": 14.45, "B2GP-PLYP-D3(BJ)": 14.63}, "agreement": "They agree on its sign, and span 0.30 eV (2% of ωB97M-V's).", "of_which_eV": {"zero-point": -0.14, "spin–orbit": 0.0}, "dissociation_energy_of_NbF5(NMe3)⁺_into_these_in_ωB97M-V_eV": 5.8}, {"dissociative ionisation": "e⁻ + NbF5(NMe3) → NbF5 + NMe3⁺ + 2 e⁻", "eV": {"ωB97M-V": 9.05, "PBE0-D3(BJ)": 8.76, "r²SCAN-D4": 8.71, "B2GP-PLYP-D3(BJ)": 9.1}, "agreement": "They agree on its sign, and span 0.39 eV (4% of ωB97M-V's).", "of_which_eV": {"zero-point": -0.16, "spin–orbit": 0.0}, "dissociation_energy_of_NbF5(NMe3)⁺_into_these_in_ωB97M-V_eV": 0.3}, {"dissociative attachment": "e⁻ + NbF5(NMe3) → NbF5⁻ + NMe3", "eV": {"ωB97M-V": -0.63, "PBE0-D3(BJ)": -0.61, "r²SCAN-D4": -0.29, "B2GP-PLYP-D3(BJ)": -0.46}, "agreement": "They agree on its sign, and span 0.34 eV (54% of ωB97M-V's).", "of_which_eV": {"zero-point": -0.18, "spin–orbit": -0.01}, "dissociation_energy_of_NbF5(NMe3)⁻_into_these_in_ωB97M-V_eV": 0.84}, {"ion pair": "e⁻ + NbF5(NMe3) → NbF5⁻ + NMe3⁺ + e⁻", "eV": {"ωB97M-V": 7.09, "PBE0-D3(BJ)": 6.96, "r²SCAN-D4": 7.17, "B2GP-PLYP-D3(BJ)": 7.25}, "agreement": "They agree on its sign, and span 0.29 eV (4% of ωB97M-V's).", "of_which_eV": {"zero-point": -0.23, "spin–orbit": -0.01}}]}], "notes": ["In ωB97M-V the lowest dissociative ionisation here is e⁻ + NbF5(NMe3) → NbF5 + NMe3⁺ + 2 e⁻, at 9.05 eV. It's the lowest in the other methods too.", "In ωB97M-V the lowest dissociative attachment here is e⁻ + NbF5(NMe3) → NbF5⁻ + NMe3, at -0.63 eV. It's the lowest in the other methods too."]}, "structures": [{"species": "NbF5(NMe3)", "spin": "singlet", "in_ωB97X-D3(BJ)": {"parts": [{"part": "Nb", "count": 1, "Hirshfeld_charge_e": 1.02}, {"part": "F", "count": 4, "distances_Å": {"Nb–F": 1.875}, "Hirshfeld_charge_e": -0.26}, {"part": "F", "count": 1, "distances_Å": {"Nb–F": 1.847}, "Hirshfeld_charge_e": -0.23}, {"part": "NMe3", "count": 1, "distances_Å": {"Nb–N": 2.375}, "Hirshfeld_charge_e": 0.23}], "angles_degrees": {"F–Nb–F": [88, 90, 97, 98, 165], "F–Nb–N": [80, 83, 85, 176]}, "zero_point_energy_eV": 3.723, "atoms_Å": "Nb 0.000 0.000 0.000; F 1.661 0.854 -0.170; F 0.886 -1.631 -0.275; F -1.652 -0.837 -0.321; F -0.077 -0.080 1.843; F -0.806 1.682 -0.204; C -1.218 0.786 -2.853; N -0.039 0.027 -2.375; C -0.136 -1.358 -2.894; C 1.187 0.655 -2.915; H -2.130 0.349 -2.428; H -1.141 1.831 -2.533; H -1.268 0.740 -3.955; H -1.023 -1.845 -2.470; H 0.755 -1.926 -2.604; H -0.219 -1.337 -3.994; H 1.265 1.686 -2.548; H 2.068 0.096 -2.576; H 1.154 0.658 -4.018"}}, {"species": "NbF5(NMe3)⁺", "spin": "doublet", "⟨S²⟩_in_ωB97M-V": 0.75, "starts_relaxed": {"by the learned potential": 22, "by DFT": 3}, "in_ωB97X-D3(BJ)": {"parts": [{"part": "Nb", "count": 1, "Hirshfeld_charge_e": 1.18, "Hirshfeld_spin": 0.0}, {"part": "F", "count": 2, "distances_Å": {"Nb–F": 1.824}, "Hirshfeld_charge_e": -0.2, "Hirshfeld_spin": 0.0}, {"part": "F", "count": 2, "distances_Å": {"Nb–F": 1.835}, "Hirshfeld_charge_e": -0.21, "Hirshfeld_spin": 0.0}, {"part": "F", "count": 1, "distances_Å": {"Nb–F": 1.922}, "Hirshfeld_charge_e": -0.28, "Hirshfeld_spin": 0.0}, {"part": "NMe3", "count": 1, "distances_Å": {"Nb–N": 4.689}, "Hirshfeld_charge_e": 0.93, "Hirshfeld_spin": 1.0}], "angles_degrees": {"F–Nb–F": [86, 88, 89, 91, 93, 119, 120, 177], "F–Nb–N": [12, 75, 92, 96, 166]}, "zero_point_energy_eV": 3.593, "atoms_Å": "Nb 0.000 0.000 0.000; F -0.945 1.267 -0.911; F 1.820 0.164 0.163; F 0.188 -1.063 -1.487; F -0.107 1.119 1.559; F -0.893 -1.293 0.925; C 0.035 3.931 2.889; N 0.665 2.874 3.644; C -0.120 2.091 4.568; C 2.043 2.528 3.392; H -0.798 3.494 2.313; H 0.759 4.403 2.215; H -0.379 4.673 3.592; H 0.429 1.991 5.518; H -1.099 2.556 4.728; H -0.250 1.084 4.131; H 2.662 3.437 3.457; H 2.114 2.132 2.363; H 2.385 1.772 4.108"}}, {"species": "NbF5(NMe3)⁻", "spin": "doublet", "⟨S²⟩_in_ωB97M-V": 0.75, "starts_relaxed": {"by the learned potential": 22, "by DFT": 3}, "in_ωB97X-D3(BJ)": {"parts": [{"part": "Nb", "count": 1, "Hirshfeld_charge_e": 0.73, "Hirshfeld_spin": 0.81}, {"part": "F", "count": 1, "distances_Å": {"Nb–F": 1.922}, "Hirshfeld_charge_e": -0.31, "Hirshfeld_spin": 0.0}, {"part": "F", "count": 2, "distances_Å": {"Nb–F": 2.002}, "Hirshfeld_charge_e": -0.39, "Hirshfeld_spin": 0.05}, {"part": "F", "count": 1, "distances_Å": {"Nb–F": 1.933}, "Hirshfeld_charge_e": -0.31, "Hirshfeld_spin": 0.0}, {"part": "F", "count": 1, "distances_Å": {"Nb–F": 1.945}, "Hirshfeld_charge_e": -0.36, "Hirshfeld_spin": 0.05}, {"part": "NMe3", "count": 1, "distances_Å": {"Nb–N": 2.421}, "Hirshfeld_charge_e": 0.03, "Hirshfeld_spin": 0.03}], "angles_degrees": {"F–Nb–F": [89, 91, 92, 93, 97, 102, 161, 175], "F–Nb–N": [78, 83, 88, 175]}, "zero_point_energy_eV": 3.643, "atoms_Å": "Nb 0.000 0.000 0.000; F 1.689 0.887 -0.233; F 0.960 -1.752 -0.121; F -1.684 -0.866 -0.389; F -0.122 -0.104 1.938; F -0.890 1.792 -0.044; C -1.212 0.791 -2.853; N -0.031 0.031 -2.421; C -0.120 -1.357 -2.893; C 1.184 0.658 -2.952; H -2.112 0.319 -2.437; H -1.151 1.811 -2.452; H -1.278 0.815 -3.960; H -1.028 -1.817 -2.482; H 0.744 -1.921 -2.518; H -0.151 -1.392 -4.002; H 1.261 1.686 -2.575; H 2.065 0.105 -2.601; H 1.164 0.666 -4.061"}}], "run_times": ["ωB97X-D3(BJ) relaxations of a neutral species, with its vibrations, and its single points in four functionals and with spin–orbit coupling, and its ions at that structure, its Hartree–Fock orbitals and its dipole in small fields, in PySCF (19 atoms): 1,166 s on 16 vCPUs (AMD EPYC).", "search over the ions' shapes, conformers and spins, with the learned potential OrbMol-v2, 4 runs (6 to 19 atoms): 28 to 104 s each on 4 vCPUs (AMD EPYC).", "ωB97X-D3(BJ) relaxations of a cation, with its vibrations, and its single points in four functionals and with spin–orbit coupling, in PySCF (19 atoms): 1,871 s on 16 vCPUs (Intel Xeon).", "ωB97X-D3(BJ) relaxations of an anion, with its vibrations, and its single points in four functionals and with spin–orbit coupling, in PySCF (19 atoms): 1,513 s on 16 vCPUs (Intel Xeon).", "search over shapes, conformers and spins, with the learned potential OrbMol-v2 (18 atoms): 61 s on 4 vCPUs (AMD EPYC).", "ωB97X-D3(BJ) relaxations of a neutral species, with its vibrations, and its single points in four functionals and with spin–orbit coupling, and its ions at that structure, its Hartree–Fock orbitals and its dipole in small fields, in PySCF (18 atoms): 4,750 s on 8 vCPUs (AMD EPYC).", "ωB97X-D3(BJ) relaxations of a cation, with its vibrations, and its single points in four functionals and with spin–orbit coupling, in PySCF (18 atoms): 1,216 s on 8 vCPUs (AMD EPYC).", "ωB97X-D3(BJ) relaxations of an anion, with its vibrations, and its single points in four functionals and with spin–orbit coupling, in PySCF (18 atoms): 2,047 s on 8 vCPUs (AMD EPYC).", "ωB97X-D3(BJ) relaxations of a neutral species, with its vibrations, and its single points in four functionals and with spin–orbit coupling, and its ions at that structure, its Hartree–Fock orbitals and its dipole in small fields, in PySCF, 3 runs (1 to 13 atoms): 14 to 707 s each on 4 vCPUs (AMD EPYC).", "ωB97X-D3(BJ) relaxations of a cation, with its vibrations, and its single points in four functionals and with spin–orbit coupling, in PySCF, 3 runs (1 to 13 atoms): 10 to 1,369 s each on 4 vCPUs (AMD EPYC).", "ωB97X-D3(BJ) relaxations of an anion, with its vibrations, and its single points in four functionals and with spin–orbit coupling, in PySCF, 2 runs (1 to 6 atoms): 13 to 857 s each on 4 vCPUs (AMD EPYC).", "ωB97X-D3(BJ) relaxations of an anion, in PySCF (13 atoms): 129 s on 4 vCPUs (AMD EPYC)."]}